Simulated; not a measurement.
{"formula": "Hf2MnCo2", "space_group": "Immm", "property": "plasma frequency and Fermi velocity", "method": {"name": "r²SCAN", "program": "The DFT code and BoltzTraP2 26.3.1", "known_error": "In our tests on 28 metals, its plasma frequencies missed the measured ones by 13% in the median and were mostly too high, most of all in the magnets Fe and FeSn, at 1.7 and 2.6 times the measured."}, "notes": ["BoltzTraP2 interpolated the bands from 1009 irreducible k-points. The sums over the Fermi surface are at 300 K, without spin–orbit coupling. The plasma frequency is Drude's, unscreened. All electrons are taken to have one mean free path λ, which isn't calculated. Correlations that make electrons heavier are left out.", "These are the figures of the magnetic order that is given, and can change much with that order.", "The remaining notes are on the crystal's structure and ground state.", "r²SCAN puts the magnetic metals Cr, Fe and Co too low in energy beside many of their compounds, so one that has been made can seem unstable, most of all where that element is among its competing phases.", "r²SCAN can give a metal moments that are too large, or that the real one lacks, and can choose the wrong order."], "caution": "The crystal's structure or ground state is in some doubt; see the notes after the results.", "structure": {"cell": {"a": 3.961, "b": 5.181, "c": 7.54}, "sites": [["Hf", "4i", 0, 0, 0.295], ["Mn", "2b", 0, 0.5, 0.5], ["Co", "4g", 0, 0.272, 0]], "relaxed_in": "r²SCAN", "starting_structure": "a calculated one from the Alexandria database"}, "values": {"plasma_frequency_eV": 3.09, "rms_fermi_velocity_1e5_m_per_s": 2.92, "resistivity_times_mean_free_path_1e-16_ohm_m2": 16.0, "lowest_plasma_frequency_eV": 2.51, "highest_plasma_frequency_eV": 3.77, "resistivity_times_mean_free_path_along_best_axis_1e-16_ohm_m2": 10.8, "resistivity_times_mean_free_path_along_worst_axis_1e-16_ohm_m2": 24.6}, "ground_state": {"method": "r²SCAN", "program": "dft", "energy_above_hull_meV_per_atom": 107, "magnetic_order": "antiferromagnetic"}, "notes_on_the_results": {"notes": ["The plasma frequency is 3.77 eV along a, 2.85 along c and 2.51 along b, with a root mean square of 3.09. On their own k-mesh, these sums have 0.67 states per eV and atom at the Fermi level.", "The resistivity times λ is 10.8 × 10⁻¹⁶ Ω m² along a, 18.5 along c and 24.6 along b, with a harmonic mean of 16.0.", "The remaining notes are on the crystal's structure and ground state.", "In its magnetic order, a distortion strains the crystal by up to 0.9% and shifts atoms by up to 0.02 Å, which is averaged out in the structure that is given."]}, "run_times": {"this_property": ["r²SCAN single point with band energies, 6 runs (10 atoms, 1,024 k-points, spin-polarised): from 38 s (bands at 148 k-points) to 86 s (bands at 504 k-points) on 16 vCPUs, summing to 6.3 min.", "BoltzTraP2, band interpolation and Boltzmann transport, 3 runs (10 atoms, 14 bands): from 6 s (148 irreducible k-points) to 12 s (1,009 irreducible k-points) on 4 vCPUs (AMD EPYC), summing to 25 s.", "Together these used 1.7 vCPU-hours."]}}